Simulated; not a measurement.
{"formula": "YFeO3", "space_group": "Pnma", "property": "the electronic and static permittivities, Born charges and optical vibrations at Γ", "method": {"name": "the dielectric response, starting from the crystal as relaxed in RPBE", "program": "our DFT code", "run_in": "RPBE", "as_run": ["Our DFT code calculated the response to a field and the vibrations at Γ by perturbation theory in RPBE, for the relaxed crystal, in its magnetic order."], "by_quantity": ["birefringence: RPBE, of the electrons alone, at long wavelengths; in size", "refractive index: RPBE, of the electrons alone, at long wavelengths"], "in_general": "Perturbation theory gives the electronic permittivity and, except in most magnets, the Born charges. Where it can't take the ground state's functional, another stands in. Harmonic vibrations give the ions' part. Against measurements, r²SCAN's electronic permittivity was typically 5% off (HSE06's 2%), at worst 31% high or 66% low, and the top frequency 3%. Across 120 crystals, r²SCAN's static permittivity was typically 4% off below 20, and 21% above. Our DFT code gives the electrons' response and force constants. A repeat uses VASP. Our own scripts take slopes where runs give only forces or Berry phases, impose symmetry and sum rules, find the modes, and apply Gonze and Lee's formulas.", "caveats": ["In our tests r²SCAN's ε∞ was 7% above measurement in GaAs, but 29% in Cu₂O, whose band edge has d states."]}, "notes": ["Our DFT code calculated the response to a field and the vibrations at Γ by perturbation theory in RPBE, for the relaxed crystal, in its magnetic order."], "caution": "Some of these results are doubtful; see the notes after them.", "values": {"electronic_permittivity": 9.88, "static_permittivity": 56.8, "refractive_index": 3.144, "birefringence": 0.156, "lowest_optical_vibration_at_Γ_in_cm⁻¹": 77, "highest_vibration_at_Γ_without_the_longitudinal_shift_in_cm⁻¹": 533, "highest_vibration_at_Γ_with_the_longitudinal_shift_in_cm⁻¹": 543}, "structure": {"cell": {"a": 5.688, "b": 7.75, "c": 5.337}, "sites": [["Y", "4c", 0.0712, 0.25, 0.4794], ["Fe", "4a", 0, 0, 0], ["O", "4c", 0.4571, 0.25, 0.6164], ["O", "8d", 0.194, 0.5599, 0.6945]], "relaxed_in": "RPBE", "starting_structure": "a measured one from the Crystallography Open Database"}, "notes_on_the_results": {"notes": ["Electronic permittivity ε∞, with the ions held: 10.48 along a, 9.68 along b and 9.50 along c, with a mean of 9.88. Well below the gap and above the vibrations, the mean gives a refractive index of 3.144, and the birefringence is 0.156. In RPBE, whose gaps are usually too narrow, the least direct gap is only 0.76 eV, so the index and the figures that follow from it may be too large. In our tests r²SCAN's ε∞ was 7% above measurement in GaAs, but 29% in Cu₂O, whose band edge has d states.", "Born charges in e, as means over directions: Y +3.88 (principal values +3.63, +3.73 and +4.29), Fe +4.84, O1 −2.91 (principal values −3.75, −2.92 and −2.07), O2 −2.90 (principal values −3.94, −2.51 and −2.26).", "Static permittivity, with the ions free and the cell held: 55.4 along a, 63.2 along b and 51.7 along c, with a mean of 56.8. Of the 46.9 that the ions add to the mean, 11.3 comes from the vibration at 129 cm⁻¹ (kinetic energy 74% O and 19% Y), 8.64 from that at 185 cm⁻¹ (46% Fe, 43% O and 11% Y) and 6.05 from that at 165 cm⁻¹ (72% Fe, 14% O and 13% Y). The lowest vibration that adds 0.1 or more is at 104 cm⁻¹ (56% Y and 40% Fe), and adds 1.73. The polar vibrations' mean frequency, weighted by what each adds and taken over inverse squares, is 167 cm⁻¹.", "Optical vibrations at Γ, without the longitudinal shift, run from 77 to 533 cm⁻¹, and number 57. The lowest one's kinetic energy is 60% Y, 20% O and 20% Fe, and the highest one's 100% O. With the field that a long polar wave brings, the highest frequency in any direction is 543 cm⁻¹, and that vibration's kinetic energy is 84% O and 12% Fe."], "on_the_method": {"caveats": ["In RPBE, whose gaps are usually too narrow, the least direct gap is only 0.76 eV, so the index and the figures that follow from it may be too large."]}}, "run_times": {"this_calculation": ["Our DFT code, RPBE DFPT Γ-point phonons, permittivity and Born charges with their ground state (20 atoms, 180 k-points, 720-point k-mesh for the field's response in a reduced basis, spin-polarised): 71 min on 16 vCPUs (Intel Xeon)."]}}